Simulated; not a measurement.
{"formula": "PtVS2", "space_group": "R-3m", "property": "relaxed structure and formation energy", "method": {"name": "r²SCAN", "program": "our DFT code", "known_error": "On magnetic metals in our tests, it missed measured formation enthalpies by 0.08 eV per atom and volumes by 2% on average. Its competing phases and elements may have used any of our builds. Put on one zero, their energies agreed within 0.13 meV per atom in nine of ten, but about one magnetic run in fifty ended in another state."}, "notes": ["A learned potential took the relaxation's first steps, and DFT finished it. No distortion of lower symmetry was looked for, except any that an order of spins or orbitals brings, so the crystal may be unstable against one.", "The values with spin–orbit coupling rest on a further run, with no atom moved and the spins started along c. All the others leave it out. In our tests on six compounds, our DFT code and VASP differed by 0.01 eV per atom on average in the coupling's effect on the formation energy.", "The hull is built from a list of measured and predicted phases of these elements, in the same method. Most of those were relaxed by a learned potential and then loosely by DFT, which in a few left the potential's cell as it was.", "In our tests the cohesive energies of 22 transition metals missed by 0.4 eV per atom on average, and a compound carries its elements' errors in proportion.", "The states at the Fermi level are averaged over about 0.1 eV.", "The formation energy is relative to fcc Pt, bcc V and orthorhombic S₈.", "Our list of phases has no other structure of this formula, so none was compared.", "Without a U, r²SCAN can turn an insulating sulfide or selenide with moments into a metal, as r²SCAN did GaV₄S₈ in our tests, though most such metals had no gap in HSE06 either."], "caution": "Some of these results are doubtful; see the notes after them.", "structure": {"cell": {"a": 3.112, "c": 22.448}, "sites": [["Pt", "3a", 0, 0, 0], ["V", "3b", 0, 0, 0.5], ["S", "6c", 0, 0, 0.1012]], "relaxed_in": "r²SCAN", "before_relaxation": {"source": "a calculated one from the Alexandria database", "space_group": "R-3m", "cell": {"a": 3.087, "c": 22.715}, "sites": [["Pt", "3a", 0, 0, 0], ["V", "3b", 0, 0, 0.5], ["S", "6c", 0, 0, 0.1009]]}}, "values": {"formation_energy_eV_per_atom": -0.757, "energy_above_hull_meV_per_atom": 195, "cohesive_energy_eV_per_atom": 4.82, "band_gap_eV": 0.0, "states_at_fermi_level_per_eV_per_atom": 0.33, "unenhanced_sommerfeld_coefficient_mJ_per_K2_per_mol_of_atoms": 0.78, "density_g_per_cm3": 8.21, "volume_Å3_per_atom": 15.69, "magnetic_order": "antiferromagnetic", "kind_of_order_is_decided_in_this_method": false, "net_moment_μB_per_formula_unit": 0.0, "formation_energy_with_spin_orbit_eV_per_atom": -0.744, "band_gap_with_spin_orbit_eV": 0.0, "states_at_fermi_level_with_spin_orbit_per_eV_per_atom": 0.33, "dimensions_of_bonding": 3, "is_polar": false, "nearest_neighbours_Å": {"Pt–S": 2.27, "V–S": 2.32}, "neighbours": {"Pt": "2 S at 2.27 Å (180° apart)", "V": "6 S at 2.32 Å and 6 V at 3.11 Å [VS₆ octahedron, angles 84 to 96°]", "S": "1 Pt at 2.27 Å and 3 V at 2.32 Å"}, "shortest_distances_of_other_pairs_Å": {"Pt–Pt": 3.11}, "lowest_mixture_of_other_formulas": [{"formula": "V3S4", "space_group": "C2/m", "share_of_atoms": 0.553, "formation_energy_eV_per_atom": -1.304, "structure_is_from": "the Materials Project"}, {"formula": "PtS", "space_group": "P4_2/mmc", "share_of_atoms": 0.368, "formation_energy_eV_per_atom": -0.546, "structure_is_from": "the Materials Project"}, {"formula": "VPt5", "space_group": "Cmmm", "share_of_atoms": 0.079, "formation_energy_eV_per_atom": -0.39, "structure_is_from": "Alexandria"}], "energy_above_that_mixture_meV_per_atom": 195}, "notes_on_the_results": {"notes": ["Through its 6 S, V shares edges with 6 V. That count leaves out Pt.", "The magnetic order is undecided, since the lowest states are too close to rank with confidence. DFT often gives a metal weak moments that the real one lacks, so this one's may not be real."]}, "run_times": {"relaxation_and_ground_state": ["The learned potential PET-OMat, first guess at the structure, which DFT may not use (4 atoms): 7 s on 4 vCPUs (Intel Xeon).", "Our DFT code, r²SCAN single point, 7 runs: from 7 s (4 atoms, 169 k-points, spin-polarised) to 14 s (8 atoms, 361 k-points, spin-polarised, light settings) on 4 vCPUs (Intel Xeon), summing to 56 s.", "Our DFT code, r²SCAN single point, 3 runs (8 atoms, spin-polarised): from 14 s (392 k-points, light settings) to 37 s (2,592 k-points) on 16 vCPUs (Intel Xeon), summing to 66 s.", "Our DFT code, r²SCAN relaxation, 4 runs (4 atoms, 722 k-points, spin-polarised): from 15 s (5 steps) to 24 s (6 steps) on 4 vCPUs (Intel Xeon), summing to 79 s.", "Our DFT code, r²SCAN relaxation, 4 runs: from 7 s (4 atoms, 3,969 k-points, 5 steps) to 61 s (8 atoms, 2,592 k-points, spin-polarised, 4 steps) on 16 vCPUs, summing to 1.7 min.", "Our DFT code, r²SCAN single point with band energies (8 atoms, 2,592 k-points, bands at 486 k-points, spin-polarised): 40 s on 16 vCPUs (Intel Xeon).", "Our DFT code, r²SCAN single point with density of states (8 atoms, 144 k-points, 1,152-point k-mesh for the density of states, spin-polarised): 13 s on 16 vCPUs (Intel Xeon).", "Our DFT code, r²SCAN+SOC single point with density of states (8 atoms, 144 k-points, 1,152-point k-mesh for the density of states): 50 s on 16 vCPUs (Intel Xeon).", "Together these used 82 vCPU-minutes."]}}